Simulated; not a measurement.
{"property": "XPS core-level shifts at a defect", "host": "monoclinic HfO₂", "formula": "HfO2", "space_group": "P2_1/c", "defect": "Nb on a site of Hf next to a vacancy of O", "symbol": "Nb_Hf–v_O(+1)", "charge": 1, "series": ["Core-level shifts of Nb in monoclinic HfO₂", "Core-level shifts of the host's atoms around a guest on a site of Hf next to a vacancy of O in monoclinic HfO₂"], "method": "Every value is calculated by DFT, and not measured, in the plane-wave PAW program VASP 6.6.1. The cell has 144 sites, on a lattice from r²SCAN in our DFT code, with one mean-value k-point, a cutoff of 410 eV and the PAW files Hf_sv_GW, Nb_sv and O. The start is the lowest state of this charge in an earlier search of many sites, shapes and spins, in r²SCAN and HSE06. Its relaxation is in the meta-GGA r²SCAN, as a closed shell. That state's bonds, charges and core levels are used to choose at most three atoms, within 5.5 Å of the defect. On that structure, r²SCAN, the screened hybrid HSE06 and the GGA PBEsol give each one's binding energy as the difference of two total energies (ΔSCF), without and with a whole core hole. Its electron leaves the cell, the valence electrons relax, and the atoms and the other core electrons are held. The hole has no spin, and there is no spin–orbit coupling. Such an energy holds a constant of the PAW file, so only its shift is given, from a reference in the same supercell. Our own code aligns each cell with the perfect one by its far atoms' core levels, and takes out the potential of a charged defect's images, as Kumagai and Oba's point charges (Phys. Rev. B 89, 195205) in the crystal's calculated static permittivity. Bader charges are from critic2, with the smooth valence density summed in the whole density's basins, so they can differ from all-electron ones. The warm-ups start from neutral atoms' density, which in a charged cell draws a harmless warning from VASP's mixer (BRMIX).", "definitions": "A positive shift is to a higher binding energy. It's that between two peaks of one sample, with one Fermi level, in the limit of few defects. A defect that moves the Fermi level also moves all the peaks together, which isn't counted. A charged defect's own potential is counted, with no screening by free carriers or by a nearby defect of the other sign. The initial-state part is from the Kohn–Sham core level in the ground state, and the screening part is the rest, which is negative where the electrons screen the hole better than at the reference. The final state is the one that an SCF with a closed shell reached, and there are no satellites, widths or intensities. Few atoms lie beside a dilute defect, so a shift doesn't show that its peak could be seen. A small v is a vacancy.", "lab_check": "This method missed its lab check, whose mark was a mean miss of 25%. On 36 shifts of a host's atom with one or two known bonds changed, r²SCAN's mean miss was 0.63 eV, or 56% of the measured shifts' mean size (59% in HSE06 and 52% in PBEsol). Of the 34 that were measured at 0.3 eV or more, it gave 33 the right sign and 1 almost no shift, but it gave the smaller shift of Si–H in silicon the wrong sign. All are lines of O, C, Si, Ge or As, so no metal's line was checked, and none was measured at a lone defect in a bulk crystal. They are of the same bond at a surface, at an interface or in a film, where its strain, screening and charge differ. Our shift was too large in 13 of the 14 where our defect was charged (mostly O–H), and too small in 15 of the 22 where it was neutral. On 6 shifts between two forms of a guest, mostly in heavily doped or implanted samples, r²SCAN's mean miss was 2.55 eV (89%), with every sign right. Most of that miss is from two shifts in SiO₂ between forms of opposite charge, which it made about 2.5 times too large.", "known_error": "In our tests in r²SCAN, a cell about twice as large moved 35 shifts at 16 charged defects by a mean 0.02 eV (1.5% of their mean size) and at most 0.08, and 12 shifts at 6 neutral ones by a mean 0.04 eV (6%) and at most 0.15, at a deep defect in silicon. A cutoff of 600 eV with harder PAW files for the light elements moved 20 shifts by a mean 0.01 eV (0.7%). Like atoms' core levels in the perfect cells differ by up to 0.04 eV, and mostly by under 0.01, so a shift of under 0.1 eV means little. Searching 61 defects again, with three times the random moves, found a lower state at 7 of their 183 stable charges (4%).", "notes": ["Any electrons in the empty site are counted in its neighbours' Bader charges, and can be shared out unevenly among like atoms, so only their sum is reliable.", "In our tests on a few gas molecules, this PAW file for Hf, with its frozen core, made Hf 4f shifts from the HfO₂ molecule's line about 0.3 eV (19%) larger than all-electron ΔSCF's in PySCF."], "lines": [{"line": "Nb 3d", "atom": "Nb1", "which": "the defect's own Nb", "neighbours_in_r²SCAN": "6 O at 1.93 to 2.25 Å", "Bader_charge_in_r²SCAN_e": 2.08, "against": "the line of Nb_Hf(+1) in the same crystal", "shift_eV": {"r²SCAN": -1.53, "HSE06": -1.87, "PBEsol": -1.32}, "agreement_between_methods": "The three methods agree on the sign. They span 0.55 eV, or 35% of their mean size.", "parts_in_r²SCAN_eV": {"initial_state": -1.05, "screening": -0.48}, "alignment_and_images_included_in_r²SCAN_eV": -0.05, "reference_sites_in_r²SCAN": [{"neighbours": "7 O at 1.93 to 2.24 Å", "Bader_charge_e": 2.83}]}, {"line": "O 1s", "atom": "O2", "which": "the O whose bonds the defect changes most, or one of several such, which is on or near a site of its own, 1.9 Å from the nearest part of the defect", "neighbours_in_r²SCAN": "1 Nb at 1.93 Å and 2 Hf at 2.13 to 2.19 Å", "Bader_charge_in_r²SCAN_e": -1.23, "against": "the line of O on the same kind of site in the perfect crystal", "shift_eV": {"r²SCAN": 0.57, "HSE06": 0.57, "PBEsol": 0.58}, "shift_from_the_mean_line_of_all_its_sites_eV": {"r²SCAN": 0.33, "HSE06": 0.31, "PBEsol": 0.34}, "agreement_between_methods": "The three methods agree on the sign. They span 0.01 eV, or 2% of their mean size.", "parts_in_r²SCAN_eV": {"initial_state": 0.86, "screening": -0.29}, "alignment_and_images_included_in_r²SCAN_eV": 0.14, "reference_sites_in_r²SCAN": [{"share": 0.5, "neighbours": "4 Hf at 2.14 to 2.25 Å", "Bader_charge_e": -1.35, "shift_from_the_mean_eV": 0.24}, {"is_this_atom's": true, "share": 0.5, "neighbours": "3 Hf at 2.04 to 2.14 Å", "Bader_charge_e": -1.29, "shift_from_the_mean_eV": -0.24}]}, {"line": "Hf 4f", "atom": "Hf7", "which": "the Hf whose bonds the defect changes most, or one of several such, which is on or near a site of its own, 2.2 Å from the nearest part of the defect", "neighbours_in_r²SCAN": "6 O at 2.04 to 2.20 Å", "Bader_charge_in_r²SCAN_e": 2.49, "against": "the line of Hf in the perfect crystal", "shift_eV": {"r²SCAN": -0.22, "HSE06": -0.19, "PBEsol": -0.18}, "agreement_between_methods": "The three methods agree on the sign. They span 0.04 eV, or 20% of their mean size.", "parts_in_r²SCAN_eV": {"initial_state": 0.13, "screening": -0.35}, "alignment_and_images_included_in_r²SCAN_eV": 0.14, "reference_sites_in_r²SCAN": [{"neighbours": "7 O at 2.04 to 2.25 Å", "Bader_charge_e": 2.65}]}], "structure_in_r²SCAN": {"shape": "One Nb lies on a 7-fold site of Hf, with 6 O at 1.93 to 2.25 Å. A 4-fold site of O is empty, 2.18 Å from the Nb. The empty site of O is of kind 1 of 2, which has 4 Hf at 2.14 to 2.25 Å in the perfect crystal.", "largest_force_eV_per_Å": 0.03, "triplet_above_the_closed_shell_at_this_structure_and_k_point_eV": 0.85, "nearest_and_most_shifted_atoms": {"columns": "atom, x, y and z (Å from the defect's middle), Bader charge (e), and initial-state shift (eV; Hf 4f, Nb 3d and O 1s) from its own site in the perfect crystal, or for one of the defect's own atoms from its reference", "rows": ["Nb1 0.791 -0.541 -0.516 +2.08 -1.05", "O2 1.936 0.870 -1.157 -1.23 +0.86", "O3 2.436 -1.678 -0.148 -1.25 +0.39", "O4 0.147 -2.004 -1.839 -1.32 +0.44", "O5 1.485 0.073 1.370 -1.28 +0.52", "O6 -0.359 0.459 -2.033 -1.34 +0.63", "Hf7 -1.438 2.032 -0.929 +2.49 +0.13", "O8 -0.285 -2.070 0.730 -1.35 +0.29", "Hf9 0.391 1.587 2.140 +2.54 -0.01", "Hf10 -1.887 -1.054 1.726 +2.54 +0.09", "O11 -0.345 2.954 0.722 -1.38 +0.39", "O12 -1.194 0.473 3.019 -1.37 +0.26", "O13 -3.124 0.907 -1.185 -1.30 +0.19", "O14 -3.541 0.116 1.404 -1.30 +0.18", "O15 -2.618 -1.675 -0.165 -1.30 +0.21", "Hf16 3.233 -1.012 1.714 +2.66 +0.21", "Hf17 1.205 1.596 -3.089 +2.65 +0.31"]}, "references": {"Nb_Hf(+1)": "One Nb lies on a 7-fold site of Hf, with 7 O at 1.93 to 2.24 Å."}, "primitive_cell_Å": ["5.1136 0.0000 -0.0068", "0.0000 5.1816 0.0000", "-0.8647 0.0000 5.2237"], "supercell_matrix": [[-1, 2, -1], [1, 2, 1], [2, -1, -1]], "nearest_image_Å": 12.4}, "run_times": ["r²SCAN relaxation in VASP, with core levels and a triplet's single point, 2 runs (143 to 144 atoms): 909 to 984 s each on 16 vCPUs (AMD EPYC).", "r²SCAN relaxation of the perfect cell in VASP, with core levels and Bader charges (144 atoms): 341 s on 16 vCPUs (AMD EPYC).", "r²SCAN single point in VASP, and its Bader charges in critic2, 3 runs (143 to 144 atoms): 223 to 339 s each on 16 vCPUs (AMD EPYC, Intel Xeon).", "r²SCAN single points without a core hole and with each, in VASP, from a semilocal warm-up, 4 runs (143 to 144 atoms): 580 to 926 s each on 16 vCPUs (AMD EPYC, Intel Xeon).", "HSE06 single point without a core hole, in VASP, from a semilocal warm-up, 3 runs (143 to 144 atoms): 1,096 to 1,576 s each on 16 vCPUs (AMD EPYC, Intel Xeon).", "HSE06 single point with a core hole, in VASP, from a semilocal warm-up, 7 runs (143 to 144 atoms): 1,254 to 1,812 s each on 16 vCPUs (AMD EPYC, Intel Xeon).", "PBEsol single points without a core hole and with each, in VASP, from a semilocal warm-up, 4 runs (143 to 144 atoms): 357 to 549 s each on 16 vCPUs (AMD EPYC).", "PBEsol single point without a core hole, in VASP, from a semilocal warm-up (144 atoms): 222 s on 16 vCPUs (AMD EPYC)."]}